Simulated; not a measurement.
{"formula": "C16H11OCl", "space_group": "P1", "property": "band gap", "method": {"name": "HSE06, without phonons or spin–orbit coupling, but for the values that name the coupling", "program": "dft", "known_error": ""}, "notes": ["Coordinates of k are in the reciprocal axes of the conventional cell."], "values": {"band_gap_eV": 3.02, "gap_type": "direct", "valence_top_at": "zone-boundary point k = (0, 0, 0.5)", "conduction_bottom_at": "zone-boundary point k = (0, 0, 0.5)", "least_direct_gap_eV": 3.02, "band_gap_with_spin_orbit_eV": 3.02}, "structure": {"cell": {"a": 3.795, "b": 6.417, "c": 12.065, "alpha": 92.06, "beta": 95.59, "gamma": 102.69}, "sites": [["C", "1a", 0, 0, 0], ["C", "1a", -0.0029, 0.9438, 0.474], ["C", "1a", 0.1086, 0.8451, 0.5677], ["C", "1a", 0.1151, 0.1641, 0.4646], ["C", "1a", 0.1417, 0.7421, 0.1727], ["C", "1a", 0.212, 0.0872, 0.0998], ["C", "1a", 0.2837, 0.9613, 0.1863], ["C", "1a", 0.3415, 0.9703, 0.6524], ["C", "1a", 0.3501, 0.2895, 0.5487], ["C", "1a", 0.4621, 0.1899, 0.6422], ["C", "1a", 0.4989, 0.9012, 0.7603], ["C", "1a", 0.7114, 0.2838, 0.7411], ["C", "1a", 0.7339, 0.1049, 0.8151], ["C", "1a", 0.858, 0.7776, 0.99], ["C", "1a", 0.9287, 0.6499, 0.0757], ["C", "1a", 0.9417, 0.1442, 0.914], ["H", "1a", 0.0133, 0.6748, 0.5758], ["H", "1a", 0.0173, 0.2362, 0.3913], ["H", "1a", 0.0866, 0.3105, 0.9316], ["H", "1a", 0.3211, 0.2585, 0.1098], ["H", "1a", 0.285, 0.827, 0.8106], ["H", "1a", 0.4479, 0.0313, 0.2626], ["H", "1a", 0.4438, 0.4608, 0.543], ["H", "1a", 0.6508, 0.7779, 0.745], ["H", "1a", 0.6964, 0.7013, 0.9147], ["H", "1a", 0.8216, 0.4786, 0.0671], ["H", "1a", 0.8128, 0.8485, 0.4075], ["O", "1a", 0.872, 0.4716, 0.7596], ["Cl", "1a", 0.2364, 0.5778, 0.2775]], "relaxed_in": "r²SCAN+rVV10", "starting_structure": "a measured one from the Crystallography Open Database"}, "ground_state": {"method": "r²SCAN+rVV10", "program": "dft", "energy_above_hull_meV_per_atom": 200, "band_gap_eV": 2.34, "magnetic_order": "none"}, "notes_on_the_results": {"notes": ["Spin–orbit coupling doesn't change the gap in r²SCAN on this structure, and so is taken not to change HSE06's."]}, "run_times": {"this_property": ["HSE06 single point with band energies (29 atoms, 36 k-points, bands at 7 k-points): 29 s on 16 vCPUs (AMD EPYC).", "r²SCAN single point (29 atoms, 36 k-points): 20 s on 4 vCPUs (Intel Xeon).", "r²SCAN single point (29 atoms, 160 k-points): 16 s on 16 vCPUs (AMD EPYC).", "r²SCAN single point with band energies, 2 runs (29 atoms, 36 k-points): 8 s (bands at 24 k-points) and 14 s (bands at 148 k-points) on 16 vCPUs (AMD EPYC).", "r²SCAN+SOC single point with band energies (29 atoms, 36 k-points, with a search for the band edges over many further k-points): 48 s on 16 vCPUs (AMD EPYC).", "Together these used 32 vCPU-minutes.", "Of these, the runs added for a study of the band edges with spin–orbit coupling (methods run: r²SCAN, r²SCAN+SOC) used 24 vCPU-minutes.", "A calculation may also rest on runs that weren't added for it."]}}